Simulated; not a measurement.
{"formula": "Sr2Pt3", "space_group": "Immm", "property": "relaxed structure and formation energy", "method": {"name": "r²SCAN", "program": "our DFT code", "known_error": "On alloys and other crystals with few anions or none in our tests, it missed measured formation enthalpies by 0.05 eV per atom and volumes by 1.5% on average. Its competing phases and elements may have used any of our builds. Put on one zero, their energies agreed within 0.13 meV per atom in nine of ten, but about one magnetic run in fifty ended in another state."}, "notes": ["A learned potential took the relaxation's first steps, and DFT finished it. No distortion of lower symmetry was looked for, except any that an order of spins or orbitals brings, so the crystal may be unstable against one.", "The values with spin–orbit coupling rest on a further run, with no atom moved. All the others leave it out. In our tests on six compounds, our DFT code and VASP differed by 0.01 eV per atom on average in the coupling's effect on the formation energy.", "The hull is built from a list of measured and predicted phases of these elements, in the same method. Most of those were relaxed by a learned potential and then loosely by DFT, which in a few left the potential's cell as it was.", "In our tests the cohesive energies of 22 transition metals missed by 0.4 eV per atom on average, and a compound carries its elements' errors in proportion.", "The states at the Fermi level are averaged over about 0.1 eV.", "A label such as Pt1 counts that element's sites, in the structure's order.", "The formation energy is relative to fcc Sr (ferromagnetic in r²SCAN, unlike the real metal; the moments lower that metal by about 8 meV per Sr atom) and fcc Pt."], "values": {"formation_energy_eV_per_atom": -0.925, "energy_above_hull_meV_per_atom": 20, "cohesive_energy_eV_per_atom": 5.05, "band_gap_eV": 0.0, "states_at_fermi_level_per_eV_per_atom": 0.32, "unenhanced_sommerfeld_coefficient_mJ_per_K2_per_mol_of_atoms": 0.76, "density_g_per_cm3": 10.95, "volume_Å3_per_atom": 23.06, "magnetic_order": "none", "formation_energy_with_spin_orbit_eV_per_atom": -0.888, "band_gap_with_spin_orbit_eV": 0.0, "states_at_fermi_level_with_spin_orbit_per_eV_per_atom": 0.3, "dimensions_of_bonding": 3, "is_polar": false, "nearest_neighbours_Å": {"Pt–Pt": 2.68, "Sr–Pt": 3.11}, "neighbours": {"Sr": "10 Pt at 3.11 to 3.62 Å and 5 Sr (1 at 3.58 and 4 at 3.71 Å)", "Pt1": "4 Pt at 2.69 Å and 8 Sr (4 at 3.26 and 4 at 3.62 Å) [icosahedron]", "Pt2": "4 Pt (1 at 2.68, 2 at 2.69 and 1 at 2.77 Å) and 6 Sr (2 at 3.11 and 4 at 3.22 Å)"}, "lowest_mixture_of_other_formulas": [{"formula": "SrPt2", "space_group": "Fd-3m", "share_of_atoms": 0.6, "formation_energy_eV_per_atom": -0.946, "structure_is_from": "the Materials Project"}, {"formula": "SrPt", "space_group": "P6_3/mmc", "share_of_atoms": 0.4, "formation_energy_eV_per_atom": -0.902, "structure_is_by_analogy": true}], "energy_above_that_mixture_meV_per_atom": 3}, "structure": {"cell": {"a": 4.624, "b": 5.452, "c": 9.146}, "sites": [["Sr", "4i", 0, 0, 0.3044], ["Pt", "2b", 0, 0.5, 0.5], ["Pt", "4g", 0, 0.2539, 0]], "relaxed_in": "r²SCAN", "before_relaxation": {"source": "a calculated one from the Alexandria database", "space_group": "Immm", "cell": {"a": 4.657, "b": 5.505, "c": 9.18}, "sites": [["Sr", "4i", 0, 0, 0.305], ["Pt", "2b", 0, 0.5, 0.5], ["Pt", "4g", 0, 0.2535, 0]]}}, "notes_on_the_results": {"notes": ["The crystal lies 20 meV per atom above another structure of this formula, one from OQMD in space group Cmce. That structure has a formation energy of −0.945 eV per atom and 23.1 Å³ per atom, and is listed with 10 atoms in its primitive cell. On its own mesh of k-points, that structure's gap is zero in r²SCAN.", "No lower state came from starting with parallel spins."]}, "run_times": {"relaxation_and_ground_state": ["The learned potential PET-MAD, first guess at the structure, which DFT may not use (5 atoms): 10 s on 4 vCPUs (Intel Xeon).", "Our DFT code, r²SCAN single point, 5 runs (5 atoms): from 6 s (300 k-points, light settings) to 18 s (300 k-points, spin-polarised, light settings) on 4 vCPUs, summing to 61 s.", "Our DFT code, r²SCAN relaxation (5 atoms, 320 k-points, 5 steps): 13 s on 4 vCPUs (AMD EPYC).", "Our DFT code, r²SCAN single point with band energies (5 atoms, 432 k-points, bands at 322 k-points): 39 s on 4 vCPUs (Intel Xeon).", "Our DFT code, r²SCAN single point with density of states (5 atoms, 245 k-points, 1,960-point k-mesh for the density of states): 13 s on 4 vCPUs (AMD EPYC).", "Our DFT code, r²SCAN+SOC single point with density of states (5 atoms, 245 k-points, 1,960-point k-mesh for the density of states): 14 s on 16 vCPUs (AMD EPYC).", "Together these used 13 vCPU-minutes."]}}